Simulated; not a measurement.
{"formula": "Cu5Au2Si", "space_group": "I4/mmm", "property": "relaxed structure and formation energy", "method": {"name": "r²SCAN", "program": "dft", "known_error": "On alloys and other crystals with few anions or none in our tests, it missed measured formation enthalpies by 0.05 eV per atom and volumes by 1.5% on average. Its competing phases and elements may have used any of our builds. Put on one zero, their energies agreed within 0.13 meV per atom in nine of ten, but about one magnetic run in fifty ended in another state."}, "notes": ["The values with spin–orbit coupling rest on a further run, with no atom moved. All the others leave it out.", "The hull is built from a list of measured and predicted phases of these elements, in the same method. Most of those were relaxed by a learned potential and then loosely by DFT, which in a few left the potential's cell as it was.", "In our tests the cohesive energies of 22 transition metals missed by 0.4 eV per atom on average, and a compound carries its elements' errors in proportion.", "The states at the Fermi level are averaged over about 0.1 eV.", "A label such as Cu1 counts that element's sites, in the structure's order.", "The formation energy is relative to fcc Cu, fcc Au and diamond Si.", "Our list of phases has no other structure of this formula, so none was compared."], "structure": {"cell": {"a": 4.092, "c": 12.528}, "sites": [["Cu", "2a", 0, 0, 0], ["Cu", "8g", 0, 0.5, 0.1084], ["Au", "4e", 0, 0, 0.2481], ["Si", "2b", 0, 0, 0.5]], "relaxed_in": "r²SCAN", "before_relaxation": {"source": "a calculated one from the Alexandria database", "space_group": "I4/mmm", "cell": {"a": 4.165, "c": 12.547}, "sites": [["Cu", "2a", 0, 0, 0], ["Cu", "8g", 0, 0.5, 0.108], ["Au", "4e", 0, 0, 0.2481], ["Si", "2b", 0, 0, 0.5]]}}, "values": {"formation_energy_eV_per_atom": -0.032, "energy_above_hull_meV_per_atom": 36, "cohesive_energy_eV_per_atom": 3.91, "band_gap_eV": 0.0, "states_at_fermi_level_per_eV_per_atom": 0.28, "unenhanced_sommerfeld_coefficient_mJ_per_K2_per_mol_of_atoms": 0.65, "density_g_per_cm3": 11.71, "volume_Å3_per_atom": 13.11, "magnetic_order": "none", "formation_energy_with_spin_orbit_eV_per_atom": -0.037, "band_gap_with_spin_orbit_eV": 0.0, "states_at_fermi_level_with_spin_orbit_per_eV_per_atom": 0.28, "dimensions_of_bonding": 3, "is_polar": false, "nearest_neighbours_Å": {"Cu–Cu": 2.46, "Cu–Si": 2.46, "Cu–Au": 2.69}, "neighbours": {"Cu1": "8 Cu at 2.46 Å [cube]", "Cu2": "7 Cu (2 at 2.46, 1 at 2.72 and 4 at 2.89 Å), 2 Si at 2.46 Å and 4 Au (2 at 2.69 and 2 at 2.72 Å)", "Au": "8 Cu (4 at 2.69 and 4 at 2.72 Å) and 4 Au at 2.89 Å", "Si": "8 Cu at 2.46 Å [cube]"}, "shortest_distances_of_other_pairs_Å": {"Au–Si": 3.16}, "lowest_mixture_of_other_formulas": [{"formula": "Cu4Si", "space_group": "P2_13", "share_of_atoms": 0.625, "formation_energy_eV_per_atom": -0.081, "structure_is_from": "our own calculations"}, {"formula": "CuAu2", "space_group": "I4/mmm", "share_of_atoms": 0.375, "formation_energy_eV_per_atom": -0.046, "structure_is_from": "Alexandria"}], "energy_above_that_mixture_meV_per_atom": 36}, "notes_on_the_results": {"notes": ["DFT reaches this structure both by itself and after a learned potential has taken the relaxation's first steps. No distortion of lower symmetry was looked for, except any that an order of spins or orbitals brings, so the crystal may be unstable against one.", "The relaxed crystal is itself among the listed phases, one from Alexandria.", "No lower state came from starting with parallel spins."]}, "run_times": {"relaxation_and_ground_state": ["The learned potential PET-MAD, first guess at the structure, which DFT may not use (8 atoms): 16 s on 4 vCPUs (AMD EPYC).", "r²SCAN single point, 6 runs (8 atoms): from 8 s (100 k-points, spin-polarised) to 18 s (864 k-points) on 4 vCPUs (AMD EPYC), summing to 68 s.", "r²SCAN relaxation, 2 runs (8 atoms): 8 s (147 k-points, 4 steps) and 17 s (400 k-points, 6 steps) on 4 vCPUs (AMD EPYC).", "r²SCAN relaxation (8 atoms, 864 k-points, 6 steps): 9 s on 16 vCPUs (AMD EPYC).", "r²SCAN single point with band energies (8 atoms, 400 k-points, bands at 184 k-points): 18 s on 4 vCPUs (AMD EPYC).", "r²SCAN single point with density of states (8 atoms, 243 k-points, 1,944-point k-mesh for the density of states): 14 s on 4 vCPUs (AMD EPYC).", "r²SCAN+SOC single point with density of states (8 atoms, 243 k-points, 1,944-point k-mesh for the density of states): 22 s on 16 vCPUs (AMD EPYC).", "Together these used 18 vCPU-minutes."]}}